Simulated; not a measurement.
{"material": "amorphous SiO₂/largely crystalline HfO₂ with an oxide layer of 50% La and 50% Tm", "family": "dipole layers between amorphous silica and largely crystalline hafnia", "design": {"dopant": "La", "codopant": "Tm", "share": 50}, "added_cations_1e14_per_cm2": {"La": 3.63, "Tm": 3.63}, "method": "Learned potentials made this structure. NEP89 quenched the two films, and PET-MAD relaxed them, and then, with every mass set to 25 u, melted the middle of the stack at 5000 K, held it at 3200 K for 4.5 ps, cooled it to 1400 K in 9 ps and then to 100 K, and relaxed it. r²SCAN in our DFT code at 500 eV (PAW, Γ point, dipole correction) then relaxed it for up to 12 steps, towards 0.12 eV/Å. Atoms tagged 0 stayed where the potentials put them, and those tagged 2 moved as one body. The undoped stacks' and crystalline oxides' values were calculated beforehand in our DFT code, with the same PAW files. A threshold shift is the vacuum step of a blank, which is the same stack with a layer of HfO₂, less this stack's. The learned potential is poor for open 4f shells, so it melted Lu in place of Tm, and only the DFT relaxation tells the two apart. There Tm is trivalent, with its 4f electrons held in the core, so their levels are left out of the gap.", "check_against_measurements": "This method missed its check: for six elements, differences between mean shifts were 0.32 V off, where 0.25 was allowed and predicting no change gives 0.44. That supports a large change's direction, and not its size. The other quantities are unchecked. No measured shift was compared for Tm.", "limits": "There is no silicon channel, gate metal or fixed charge, and the layer was put at the interface by hand. The potentials have no explicit long-range electrostatics. PET-MAD's energies favour large dipoles more than r²SCAN's do, so it probably exaggerates differences between layers. The slab's free faces can set its gap. The melt's height is fixed by an assumed volume for each oxide, which the added thickness mostly repeats.", "note": "This is one small glass. Its step scatters from glass to glass by 0.6 to 1.2 V, depending on the layer, so only the mean of many is a prediction. A state's shares are as our DFT code divides it among the atoms, and another division would give other shares.", "caution": "Some of these results are doubtful; see the notes after them.", "zero_of_the_shifts": "The blank only adds HfO₂ to HfO₂, which should shift nothing, yet its vacuum step lies 0.26 ± 0.05 V from that of the stack with no layer, for an unknown cause. So the zero of these shifts is unsure by about that much, and those from the blank were mostly more negative than the measured ones.", "threshold_shift_of_all_cells_V": {"mean": -0.441, "standard_error": 0.075, "cells": 128, "mean_from_the_stack_with_no_layer": -0.177}, "r2SCAN": {"vacuum_step_hafnia_less_silica_eV": -0.074, "slab_gap_eV": 3.974, "highest_filled_state_shares": {"O": 0.95, "Si": 0.0, "Hf": 0.05, "La": 0.0, "Tm": 0.0}, "lowest_empty_state_shares": {"O": 0.63, "Si": 0.17, "Hf": 0.05, "La": 0.06, "Tm": 0.09}, "threshold_shift_V": -1.216, "largest_force_left_eV_per_angstrom": 0.071, "dopants": {"La": {"effective_coordination_number": 5.18, "oxygen_bond_angstrom": 2.398, "share_of_its_oxygens_on_Si": 0.41, "share_of_its_oxygens_on_Hf": 0.65}, "Tm": {"effective_coordination_number": 5.28, "oxygen_bond_angstrom": 2.235, "share_of_its_oxygens_on_Si": 0.45, "share_of_its_oxygens_on_Hf": 0.55}}, "Si_O_Si_bridges": 41, "oxygens_on_one_Si": 14, "O_O_bonds": 0}, "structure_from_the_learned_potentials": {"cell_angstrom": [10.5, 10.5, 30.0], "elements": "O Si O Si O O O Si Si Si Si O O O O O O O Si O O O O O O O O Si Si O O O Si Si Si Si O O O O O Si O Si Si O O Si O O O Si Si Si O O Si O O O O O O O O O O Si Si O O Si O O O Hf Hf O O O O Hf Hf O O Hf O O O Hf Hf O Hf O O O O O O Hf Hf Hf O Hf Hf O O O O O O O O O Hf Hf Hf O O O O Hf Hf O O O Hf O O Hf O Hf Hf O Hf O O O O Hf O O O O La Tm Tm La O Tm O O O O O O O La La Tm O O O O", "tags": "00011100100010000111001100100010110000110000111000011111110011111011111012211122112222122111112111222211121111111112222122222211112121212212222211111111111111111111", "positions_angstrom": [[5.39, 8.342, 6.083], [2.246, 3.444, 6.167], [2.34, 6.485, 8.151], [2.432, 7.488, 11.955], [9.381, 5.497, 11.42], [6.837, 4.965, 11.18], [1.194, 2.421, 5.45], [0.856, 8.887, 6.666], [7.247, 3.824, 10.125], [4.861, 2.137, 6.782], [2.404, 6.354, 6.522], [0.125, 1.775, 7.775], [10.045, 9.713, 10.434], [1.341, 10.381, 6.228], [5.27, 7.155, 8.399], [6.27, 3.005, 6.794], [5.158, 4.375, 8.642], [3.519, 3.626, 10.525], [2.864, 10.155, 13.02], [7.668, 7.05, 12.511], [3.773, 2.955, 5.875], [7.704, 4.504, 8.677], [0.413, 7.275, 17.016], [3.345, 6.112, 12.043], [3.962, 6.274, 6.153], [1.108, 8.76, 8.263], [2.442, 7.99, 10.393], [6.443, 4.4, 7.646], [5.823, 9.786, 6.697], [7.312, 9.922, 6.108], [7.417, 1.738, 12.766], [1.628, 7.661, 5.927], [9.983, 5.881, 17.153], [8.312, 1.616, 11.474], [0.986, 2.712, 8.755], [5.941, 8.342, 9.254], [6.418, 5.698, 6.654], [5.719, 9.681, 8.326], [4.239, 0.416, 12.743], [8.457, 9.454, 12.86], [4.353, 1.982, 8.333], [0.433, 1.247, 6.271], [5.031, 0.62, 6.223], [8.786, 10.09, 6.661], [0.506, 0.55, 11.023], [5.467, 8.459, 10.768], [0.936, 7.364, 12.506], [1.553, 7.498, 9.165], [9.752, 8.802, 6.398], [9.444, 0.815, 5.809], [1.853, 4.984, 5.832], [2.981, 4.502, 11.841], [0.193, 5.078, 10.536], [7.927, 5.484, 12.273], [1.63, 10.428, 11.959], [3.22, 8.564, 12.859], [2.596, 0.817, 15.851], [6.032, 2.711, 10.229], [0.121, 3.906, 9.402], [8.699, 10.322, 8.276], [7.71, 8.371, 9.609], [1.537, 2.0, 16.114], [8.507, 2.968, 10.626], [0.356, 6.573, 9.815], [1.207, 1.59, 9.977], [2.088, 3.343, 7.766], [1.372, 4.596, 11.535], [8.492, 9.794, 9.722], [4.637, 3.105, 9.485], [0.378, 7.565, 20.865], [7.712, 0.412, 10.562], [5.295, 6.881, 6.797], [6.595, 10.49, 14.596], [7.692, 0.51, 24.546], [7.364, 9.26, 22.733], [0.042, 5.661, 20.291], [10.172, 2.306, 20.459], [3.355, 2.289, 18.982], [10.133, 0.515, 24.496], [4.836, 9.266, 22.537], [0.83, 0.484, 20.883], [2.39, 7.35, 17.925], [1.002, 4.01, 23.022], [2.441, 4.009, 24.548], [4.883, 7.515, 24.495], [8.838, 5.76, 24.122], [8.81, 0.753, 20.474], [7.692, 4.01, 24.55], [2.115, 2.26, 22.734], [2.094, 0.4, 19.123], [9.944, 9.37, 20.415], [2.878, 5.903, 16.531], [7.257, 3.945, 19.156], [5.604, 9.706, 18.739], [2.442, 0.509, 24.548], [8.772, 5.919, 16.077], [4.129, 1.344, 15.648], [8.266, 8.844, 19.406], [7.364, 2.262, 22.735], [3.587, 5.76, 24.123], [3.588, 9.259, 24.122], [6.252, 4.012, 23.023], [1.762, 5.895, 19.086], [6.361, 7.496, 18.617], [7.85, 4.193, 15.56], [2.114, 9.26, 22.734], [4.526, 7.56, 17.673], [5.876, 4.177, 15.312], [0.38, 9.626, 18.678], [8.682, 2.378, 15.054], [2.684, 10.3, 17.149], [5.993, 0.46, 20.934], [8.196, 3.401, 17.428], [5.36, 7.88, 14.459], [4.547, 9.287, 20.458], [1.001, 0.51, 23.022], [8.838, 2.261, 24.124], [10.133, 4.016, 24.492], [10.087, 2.267, 22.538], [6.495, 5.564, 18.413], [7.693, 7.51, 24.547], [1.002, 7.51, 23.02], [8.838, 9.26, 24.122], [2.442, 7.509, 24.546], [10.086, 9.269, 22.536], [10.086, 5.769, 22.537], [4.822, 2.135, 20.383], [8.965, 3.933, 20.227], [6.296, 2.1, 18.925], [7.291, 0.293, 19.214], [2.114, 5.759, 22.733], [8.454, 0.469, 14.224], [6.252, 7.51, 23.022], [0.944, 3.928, 20.892], [6.251, 0.51, 23.021], [5.968, 3.802, 20.812], [7.365, 5.759, 22.736], [10.133, 7.515, 24.493], [5.858, 7.722, 20.625], [3.587, 2.259, 24.124], [4.837, 2.266, 22.539], [4.882, 4.014, 24.495], [4.883, 0.512, 24.494], [4.836, 5.769, 22.538], [2.304, 3.83, 17.624], [9.55, 7.925, 11.889], [9.854, 1.931, 16.812], [5.263, 2.202, 13.818], [2.275, 10.406, 14.512], [6.249, 8.806, 12.772], [9.404, 6.056, 18.693], [3.594, 3.879, 13.178], [9.864, 1.281, 11.939], [8.013, 4.601, 13.56], [8.441, 0.537, 17.662], [7.221, 8.366, 17.007], [9.741, 10.352, 15.577], [4.396, 5.906, 14.83], [5.265, 9.498, 16.263], [9.294, 9.015, 17.187], [0.213, 4.436, 16.994], [2.863, 8.816, 19.413], [0.627, 1.974, 18.71], [3.467, 0.505, 20.644]]}, "structure_after_r2SCAN": {"cell_angstrom": [10.5, 10.5, 30.0], "elements": "O Si O Si O O O Si Si Si Si O O O O O O O Si O O O O O O O O Si Si O O O Si Si Si Si O O O O O Si O Si Si O O Si O O O Si Si Si O O Si O O O O O O O O O O Si Si O O Si O O O Hf Hf O O O O Hf Hf O O Hf O O O Hf Hf O Hf O O O O O O Hf Hf Hf O Hf Hf O O O O O O O O O Hf Hf Hf O O O O Hf Hf O O O Hf O O Hf O Hf Hf O Hf O O O O Hf O O O O La Tm Tm La O Tm O O O O O O O La La Tm O O O O", "tags": "00011100100010000111001100100010110000110000111000011111110011111011111012211122112222122111112111222211121111111112222122222211112121212212222211111111111111111111", "positions_angstrom": [[5.39, 8.342, 6.083], [2.246, 3.444, 6.167], [2.34, 6.485, 8.151], [2.6, 7.451, 11.881], [9.484, 5.417, 11.47], [6.938, 4.893, 11.216], [1.194, 2.421, 5.45], [0.856, 8.887, 6.666], [7.303, 3.777, 10.118], [4.861, 2.137, 6.782], [2.404, 6.354, 6.522], [0.125, 1.775, 7.775], [10.047, 9.635, 10.376], [1.341, 10.381, 6.228], [5.27, 7.155, 8.399], [6.27, 3.005, 6.794], [5.158, 4.375, 8.642], [3.566, 3.557, 10.544], [2.838, 10.09, 12.921], [7.81, 6.891, 12.616], [3.773, 2.955, 5.875], [7.704, 4.504, 8.677], [0.492, 6.755, 17.016], [3.47, 6.069, 11.834], [3.962, 6.274, 6.153], [1.108, 8.76, 8.263], [2.492, 8.004, 10.336], [6.443, 4.4, 7.646], [5.823, 9.786, 6.697], [7.312, 9.922, 6.108], [7.408, 1.604, 12.767], [1.628, 7.661, 5.927], [10.013, 5.404, 17.175], [8.31, 1.536, 11.475], [0.986, 2.712, 8.755], [5.941, 8.342, 9.254], [6.418, 5.698, 6.654], [5.719, 9.681, 8.326], [4.005, 0.606, 12.594], [8.508, 9.3, 12.717], [4.353, 1.982, 8.333], [0.433, 1.247, 6.271], [5.031, 0.62, 6.223], [8.786, 10.09, 6.661], [0.486, 0.477, 10.976], [5.504, 8.417, 10.772], [1.124, 7.322, 12.499], [1.553, 7.498, 9.165], [9.752, 8.802, 6.398], [9.444, 0.815, 5.809], [1.853, 4.984, 5.832], [3.079, 4.474, 11.85], [0.282, 5.035, 10.567], [8.043, 5.33, 12.331], [1.554, 10.272, 11.91], [3.433, 8.578, 12.687], [2.603, 0.432, 15.827], [6.079, 2.684, 10.183], [0.121, 3.906, 9.402], [8.699, 10.322, 8.276], [7.695, 8.326, 9.526], [1.504, 1.564, 16.126], [8.538, 2.882, 10.612], [0.386, 6.56, 9.86], [1.189, 1.562, 9.969], [2.088, 3.343, 7.766], [1.458, 4.534, 11.544], [8.492, 9.733, 9.708], [4.67, 3.088, 9.484], [0.356, 6.978, 20.851], [7.715, 0.356, 10.534], [5.295, 6.881, 6.797], [6.571, 10.176, 14.458], [7.632, -0.104, 24.519], [7.303, 8.646, 22.706], [0.008, 5.079, 20.296], [10.124, 1.714, 20.443], [3.35, 1.69, 18.961], [10.072, -0.099, 24.468], [4.775, 8.652, 22.51], [0.802, -0.12, 20.849], [2.379, 6.756, 17.941], [0.941, 3.396, 22.995], [2.381, 3.395, 24.521], [4.822, 6.901, 24.468], [8.777, 5.146, 24.095], [8.787, 0.137, 20.477], [7.631, 3.396, 24.524], [2.054, 1.646, 22.707], [2.081, -0.171, 19.092], [9.936, 8.772, 20.376], [2.891, 5.268, 16.663], [7.193, 3.393, 19.089], [5.61, 9.115, 18.712], [2.382, -0.105, 24.521], [8.812, 5.57, 16.103], [4.117, 1.015, 15.642], [8.249, 8.269, 19.339], [7.304, 1.647, 22.708], [3.526, 5.145, 24.096], [3.527, 8.644, 24.095], [6.191, 3.398, 22.996], [1.725, 5.328, 19.122], [6.416, 7.007, 18.54], [8.017, 3.801, 15.53], [2.054, 8.646, 22.706], [4.583, 7.05, 17.43], [6.059, 3.783, 15.329], [0.372, 9.055, 18.636], [8.854, 2.037, 14.977], [2.704, 9.868, 17.085], [5.963, -0.142, 20.903], [8.155, 2.898, 17.372], [5.334, 7.62, 14.476], [4.543, 8.7, 20.439], [0.94, -0.104, 22.996], [8.777, 1.647, 24.096], [10.072, 3.401, 24.465], [10.026, 1.653, 22.511], [6.46, 5.048, 18.343], [7.632, 6.896, 24.52], [0.941, 6.896, 22.993], [8.777, 8.646, 24.095], [2.381, 6.895, 24.519], [10.025, 8.655, 22.509], [10.025, 5.155, 22.51], [4.804, 1.539, 20.363], [8.915, 3.328, 20.132], [6.286, 1.516, 18.895], [7.296, -0.272, 19.209], [2.054, 5.145, 22.706], [8.446, 0.194, 14.148], [6.191, 6.896, 22.995], [0.89, 3.322, 20.863], [6.19, -0.104, 22.994], [5.924, 3.218, 20.764], [7.304, 5.145, 22.709], [10.072, 6.901, 24.466], [5.836, 7.134, 20.537], [3.526, 1.645, 24.097], [4.776, 1.652, 22.512], [4.821, 3.4, 24.468], [4.822, -0.102, 24.467], [4.775, 5.155, 22.511], [2.244, 3.275, 17.723], [9.702, 7.785, 11.866], [9.84, 1.455, 16.811], [5.224, 2.033, 13.823], [2.267, 10.116, 14.44], [6.294, 8.518, 12.802], [9.414, 5.574, 18.7], [3.692, 3.884, 13.2], [9.86, 1.187, 11.92], [8.154, 4.375, 13.557], [8.439, 0.019, 17.656], [7.233, 7.905, 16.917], [9.66, 9.939, 15.502], [4.663, 5.632, 15.285], [5.294, 9.182, 16.253], [9.296, 8.532, 17.094], [0.141, 3.921, 16.973], [2.893, 8.223, 19.34], [0.604, 1.4, 18.705], [3.44, -0.099, 20.607]]}, "notes_on_the_results": {"known_limit": "Where our DFT code holds a lanthanide's 4f shell in the core, it uses pslibrary's PAW files with an added f projector. That projector was set by agreement with VASP, so a repeat in VASP isn't wholly independent. "}, "run_times": ["melt and quench of 2 cells with the learned potential PET-MAD, 64 runs (164 atoms): 2,121 to 5,505 s each on 4 vCPUs (AMD EPYC, Intel Xeon).", "r²SCAN relaxation in our DFT code, 128 runs (164 atoms): 119 to 1,366 s each on 16 vCPUs (AMD EPYC, Intel Xeon).", "HSE06 single point in our DFT code, 4 runs (164 atoms): 464 to 1,400 s each on 16 vCPUs (AMD EPYC, Intel Xeon)."]}